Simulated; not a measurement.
{"formula": "Ge(SeO3)2", "space_group": "P2_1/c", "property": "large polarons", "method": {"name": "r²SCAN, by Fröhlich's model and Feynman's solution of it, from the band masses, the Born charges and the vibrations at Γ", "program": "dft", "known_error": "In our tests on six simple semiconductors and halides, the electrons' coupling lay within 20% of the value that follows from measurements in five (listed by Devreese, arXiv:cond-mat/0004497) and was half of it in CuCl (whose measured phonon we took from memory), and holes, edges of d or f bands and compounds of Pb, Bi or Po weren't tested."}, "notes": ["Spin–orbit coupling is left out. Where an edge is made of the levels of Se, other than s levels, it can change that carrier's mass severalfold, and the other values change with the mass.", "Masses are in electron masses, at the polar phonons' energy from each band edge, and α is the Fröhlich coupling. The model leaves out short-range forces, which can trap a carrier whatever its α.", "Here k is in the reciprocal vectors of the cell that is given.", "The remaining notes are on the crystal's structure and ground state.", "The gap in r²SCAN is typically 20 to 30% too narrow, by our tests."], "values": {"electron_frohlich_coupling": 2.4, "electron_polaron_binding_meV": 173, "electron_polaron_mass_m_e": 1.7, "hole_frohlich_coupling": 5.17, "hole_polaron_binding_meV": 394, "hole_polaron_mass_m_e": null, "mean_longitudinal_polar_phonon_meV": 70}, "structure": {"cell": {"a": 5.067, "b": 6.88, "c": 8.831, "beta": 124.12}, "sites": [["Ge", "2a", 0, 0, 0], ["Se", "4e", 0.3103, 0.1727, 0.7964], ["O", "4e", 0.1951, 0.0891, 0.242], ["O", "4e", 0.2883, 0.7127, 0.5873], ["O", "4e", 0.284, 0.1605, 0.9829]], "relaxed_in": "r²SCAN", "starting_structure": "a calculated one from the Materials Project"}, "ground_state": {"method": "r²SCAN", "program": "dft", "energy_above_hull_meV_per_atom": 0, "magnetic_order": "none"}, "notes_on_the_results": {"notes": ["ε∞ is 3.33 and ε₀ is 7.40, and 1/ε∞ − 1/ε₀, as a mean over directions, is 0.165. The longitudinal polar modes that screen most lie between 42 and 103 meV.", "Electrons, at Γ: the conductivity mass is 1.0, and α uses ⟨√m⟩² = 1.0. Summed over the polar modes, α is 2.40, and with a mean phonon of 70 meV the length √(ħ/2mω) is 7.3 Å. The polaron is bound by 173 meV, and its mass is 1.7.", "Holes, at a point near k = (0, 0.25, 0): the conductivity mass is 6.1, and α uses ⟨√m⟩² = 4.8. Summed over the polar modes, α is 5.17, and with a mean phonon of 70 meV the length √(ħ/2mω) is 3.3 Å. The polaron is bound by 394 meV, and its mass is 29. With the band's anisotropy, the coupling adds to the polaron's mass, to first order, as α = 5.69 would in a round band. By direction and band, the masses run from about 3.1 to 12 or more, so one mass stands for them only roughly. The polaron's mass counts as no value, since at so strong a coupling it rises steeply with any error in α, and the carrier may trap itself. Many carriers would lie further from the edge than the band was followed, so the conductivity mass and the polaron's mass are rough. Another valley at a point near k = (0.03, 0, −0.46), 0.05 eV further from the gap, is left out.", "Each band within 0.12 eV of an edge is calculated out to 0.4 Å⁻¹ from it, and interpolated smoothly between the calculated directions. The conductivity mass is from the carriers' mean squared speed in those bands, by Boltzmann's weights. Their kT is set to two fifths of the phonons' energy, so that a parabolic band's current would be carried at that energy.", "For the coupling and the range of masses, a band is taken as a parabola in each direction, which understates α and the polaron's mass where it flattens further out. Where it doesn't reach the phonons' energy, the parabola is fitted where it comes nearest to that, and is rough. In the coupling, a split-off band counts by its Boltzmann factor at 300 K, or is left out if it's over 0.04 eV away and flat in some direction. A polaron's mass is the conductivity mass times the factor that Feynman's whole solution gives for the ellipsoid that best fits its band."]}, "run_times": {"this_property": ["r²SCAN DFPT Γ-point phonons, permittivity and Born charges with their ground state (18 atoms, 40 k-points): 4.3 min on 16 vCPUs (AMD EPYC).", "r²SCAN single point with band energies, 2 runs (18 atoms, 40 k-points): 9 s (bands at 105 k-points) and 13 s (bands at 196 k-points) on 16 vCPUs (AMD EPYC).", "r²SCAN single point with band energies, 3 runs (18 atoms, 40 k-points): from 22 s (bands at 9 k-points) to 26 s (bands at 25 k-points) on 4 vCPUs (Intel Xeon), summing to 73 s.", "Together these used 79 vCPU-minutes."]}}